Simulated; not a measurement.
{"property": "capture of carriers at a defect's level", "host": "bixbyite Y₂O₃", "formula": "Y2O3", "space_group": "Ia-3", "defect": "Ni on a site of Y", "symbol": "Ni_Y", "level": "(-1/-2)", "lies_on": "site 2 of Y's 2 kinds (6 O at a mean 2.28 Å in the crystal)", "method": "Every value is calculated by DFT, and not measured, in our plane-wave PAW DFT code. Each is under its method's name: the screened hybrid HSE06; DD-r²SCAN, which is r²SCAN with a share of 1/ε∞ = 0.267 of unscreened exact exchange; the middle-range hybrid HISS; or plain r²SCAN, whose gap is too narrow. The cell has 160 sites, on r²SCAN's lattice, with one mean-value k-point and smooth cutoffs centred on 510 eV (HSE06 and HISS) and 540 eV (DD-r²SCAN and r²SCAN). Each charge's start came from a search of many sites, shapes and spins in r²SCAN and HSE06. HSE06 relaxed those starts. To find two states that a downhill path joins, one charge's structure is then given the other charge and relaxed. Each method relaxed both states at those spins, and followed each along the line through the minima, with closed shells kept unpolarised. Lower electronic states were searched for at both minima's structures, and not at the other points. The points take a looser SCF tolerance than the default, which moved a test's energy by under 0.2 meV. Where the carrier leaves its orbital on the defect, the difference of the two curves is extended as a straight line. Levels have Kumagai and Oba's correction (Phys. Rev. B 89, 195205), and count from that method's own band edges. The ions beyond the cell are added, as a second vibration that a point charge displaces, to the relaxation energies, Huang–Rhys factors, light, barriers and cross-sections. Cross-sections follow Alkauskas, Yan and Van de Walle (Phys. Rev. B 90, 075202), on each method's anharmonic curves. All take HSE06's electron–phonon coupling with the bands within 26 meV of the edge, uncorrected for the cell's charge, and a point charge's Sommerfeld factor at HSE06's harmonic mean mass. That analysis is by our own code. There is no spin–orbit coupling, dispersion term, vibrational entropy or narrowing of the gap by vibrations.", "lab_check": {"result": "This kind missed most of the marks that were set before it was compared with measurements. Only its levels passed. The figures are HSE06's, mostly for Si, Ge and GaN, and no gate oxide or silicon nitride was checked.", "levels": "Passed in HSE06 and DD-r²SCAN, and missed in the other two. 55 of 57 were found, and missed by 0.13 eV on average (10% of the gap), and by up to 0.67. DD-r²SCAN's missed by 0.13, HISS's by 0.18 and r²SCAN's by 0.28. Differences within a host missed by 0.14 eV, which is 90% of their mean size, though those over 0.2 eV had the right sign in 93% of pairs. The only three in oxides (Ga₂O₃ and ZnO) were all about 0.4 eV too shallow (34 to 71% of their depth). HSE06's gaps of GaN and AlN are 8% too narrow, and the other hybrids' 5 to 16% too wide. Oxides' gaps may be further off.", "relaxation_energies": "Missed. 20 were too large by 0.17 eV on average (53% of the measured mean), as an offset and not a factor, and the other hybrids' were larger still. In GaN about 0.07 eV of that comes from how the measured ones are defined. Changes within a host were good to 28%, and those over 0.1 eV had the right sign in 96% of pairs. Ten phonon energies were 37% too low, largely as they leave out the ions beyond the cell.", "light": "Missed. All 16 energies were too low, by 0.45 eV on average (17%; DD-r²SCAN's missed by 12% and HISS's by 11%) and by up to 1.3 in ZnO, though changes over 0.2 eV within a host all had the right sign. Ten widths in GaN were within 11% on average, but their order was unreliable.", "cross_sections": "Missed badly. 30 of 44 got a value. The 16 that release under three times their relaxation energy were off by a median factor of 10, and by up to 10⁵. The other 14 were off by a median factor of about 6,000, and by up to 10¹⁰ or more, nearly all too low, as were all 7 at attractive centres.", "barriers": "Missed. The cross-sections' own had a value for only 11, which missed by 0.02 eV on average, or as much as their size. Of the 16 classical barriers on the curves, 8 were under 0.1 eV, and the rest were 0.12 to 2.3 eV. So a high barrier or a small cross-section here doesn't show that the real capture is slow."}, "known_error": "A random sample, of 69 levels of 25 defects, was repeated in HSE06 in a cell about twice as large, at one k-point. In gaps over 2 eV the levels moved by 0.3% of the gap on average, the relaxation energies by 1.5% of their mean and the barriers by 5% of theirs. In narrower gaps those were 1.3%, 7% and 27%, the last mostly in a few cases. Cross-sections typically moved under twofold, but at worst by over 10⁵ (in Ge). By the later, fuller set of those repeats, about one in nine distances between the minima, and one in seven Huang–Rhys factors, moved by 10% or more. Searching 26 crossings in all coordinates changed their barriers by about 20% of their mean, and lowered 5 by over 0.1 eV. In a small cell, VASP's HSE06 repeated 172 sums of the two relaxation energies to 0.3% of their mean in the wider gaps, and to 0.5% in the narrower. In one more it ended in another electronic state, and was 55% higher. A barrier that rests on an extended curve is rough. Searching 47 defects again, with three times the random moves, found a state that was over 0.1 eV lower at 5 of their 154 stable charges (3%), all in oxides.", "definitions": "Q is the mass-weighted distance along the straight line from the higher charge's minimum (x = 0) to the lower's (x = 1). A charge's relaxation energy is its energy at the other's structure above its own minimum. Its phonon energy is from the cell's curvature along Q about that minimum, and its Huang–Rhys factor counts the phonons in its relaxation. A barrier on the curves is the least classical energy at which the two states meet, with the carrier at its band's edge. Tunnelling or a crossing off the line can make a real activation energy far lower, and a repulsive centre's field adds to it. Marcus's is (released − λ)²/4λ, for the mean relaxation energy λ, where the two are within twofold. A capture is inverted if it releases more than the final charge's relaxation energy. Light's energies are vertical ones, between the level and that band's edge. They're given where they lie in the gap and both charges keep the carrier on the defect, and don't show that it glows. A width is at half height, for a Gaussian. It takes one vibration along the line for all those in the cell, and so is narrower than they would give wherever soft and stiff ones both take part. A cross-section is for direct capture by many phonons alone, into one final structure, and is the coefficient over √(3kT/m), with the density-of-states mass. It leaves out capture through excited or hydrogen-like states, other vibrations, Auger capture and light, so a real one can be far larger. The carrier is taken to be in its band, though many oxides trap holes by themselves. A host's atom between the sites, with an empty site beside it, has sometimes just swung aside by about 1 Å, with its bonds whole. A small v is a vacancy.", "notes_with_values_in_HSE06_unless_they_name_another_method": ["In this host HSE06 traps a hole with no defect, about 0.13 eV from its band's edge. So a defect binds one only by as much as its level is deeper than that.", "Some of these results are doubtful; see the notes after them."], "band_gap_eV": {"HSE06": 5.66, "DD-r²SCAN": 6.82, "HISS": 6.42, "r²SCAN": 4.67}, "level_above_valence_band_eV": {"HSE06": 4.42, "DD-r²SCAN": 5.6, "HISS": 5.08, "r²SCAN": 3.59}, "distance_between_the_minima_u½Å": {"HSE06": 6.24, "DD-r²SCAN": 7.83, "HISS": 5.96, "r²SCAN": 8.14}, "longest_move_of_an_atom_Å": {"HSE06": 0.75, "DD-r²SCAN": 0.95, "HISS": 0.71, "r²SCAN": 0.99}, "part_of_each_relaxation_energy_from_ions_beyond_the_cell_eV": 0.29, "states": [{"charge": -1, "net_spin_μB": 2, "structure_in_HSE06": "One Ni lies on a 6-fold site of Y, with 6 O at 2.10 to 2.68 Å.", "relaxation_energy_eV": {"HSE06": 1.55, "DD-r²SCAN": 1.74, "HISS": 1.62, "r²SCAN": 1.54}, "phonon_energy_meV": {"HSE06": 18, "DD-r²SCAN": 20, "HISS": 19, "r²SCAN": 19}, "Huang_Rhys_factor": {"HSE06": 76.0, "DD-r²SCAN": 76.0, "HISS": 75.0, "r²SCAN": 69.0}}, {"charge": -2, "net_spin_μB": 1, "structure_in_HSE06": "One Ni lies 0.97 Å from a 6-fold site of Y, with 3 O at 2.01 to 2.05 Å.", "relaxation_is_a_rough_one_from_an_extended_curve_in": "DD-r²SCAN and r²SCAN", "relaxation_energy_eV": {"HSE06": 1.68, "DD-r²SCAN": 1.95, "HISS": 1.72, "r²SCAN": 1.71}, "phonon_energy_meV": {"HSE06": 21, "DD-r²SCAN": 20, "HISS": 22, "r²SCAN": 20}, "Huang_Rhys_factor": {"HSE06": 69.0, "DD-r²SCAN": 85.0, "HISS": 69.0, "r²SCAN": 74.0}}], "electron_capture": {"reaction": "Ni_Y(-1) + e⁻ → Ni_Y(-2)", "centre": "repulsive", "energy_released_eV": {"HSE06": 1.24, "DD-r²SCAN": 1.21, "HISS": 1.34, "r²SCAN": 1.08}, "barrier_on_the_curves_eV": {"HSE06": 0.04, "HISS": 0.03}, "Marcus's_barrier_eV": {"HSE06": 0.02, "DD-r²SCAN": 0.05, "HISS": 0.02, "r²SCAN": 0.05}, "absorbed_light_that_frees_the_carrier_eV": {"HSE06": 2.78, "DD-r²SCAN": 2.96, "HISS": 2.96, "r²SCAN": 2.62}, "direct_multiphonon_cross_section_at_300_K_cm²": {"HSE06": 1.3e-17, "DD-r²SCAN": 2.1e-18, "HISS": 1.9e-17, "r²SCAN": 2.1e-18}, "its_range_among_the_hybrids_in_decades": 1.0, "in_HSE06": {"coupling_eV_per_u½Å": 0.0071, "coupling_taken_at": "Ni_Y(-2)", "Sommerfeld_factor_at_300_K": 0.015, "coefficient_at_300_K_cm³_per_s": 2.2e-10, "cross_section_cm²": {"150 K": 2.5e-18, "450 K": 2.7e-17}, "its_activation_energy_near_300_K_eV": 0.05}}, "hole_capture": {"reaction": "Ni_Y(-2) + h⁺ → Ni_Y(-1)", "centre": "attractive", "energy_released_eV": {"HSE06": 4.42, "DD-r²SCAN": 5.6, "HISS": 5.08, "r²SCAN": 3.59}, "barrier_rests_on_an_extended_curve_in": "HSE06, DD-r²SCAN, HISS and r²SCAN", "barrier_on_the_curves_eV": {"DD-r²SCAN": "over 2.5", "HISS": "over 2.5"}, "Marcus's_barrier_eV": {"HSE06": 1.22, "DD-r²SCAN": 1.91, "HISS": 1.75, "r²SCAN": 0.59}, "emitted_light_eV": {"HSE06": 2.87, "DD-r²SCAN": 3.86, "HISS": 3.46, "r²SCAN": 2.05}, "its_width_at_0_K_eV": {"HSE06": 0.47, "DD-r²SCAN": 0.47, "HISS": 0.49, "r²SCAN": 0.45}, "doubts_on_the_cross_section": "An attractive centre often captures much faster through its hydrogen-like states.", "direct_multiphonon_cross_section_at_300_K_cm²": {"HSE06": "under 1e-24", "DD-r²SCAN": "under 1e-24", "HISS": "under 1e-24", "r²SCAN": 1.5e-22}, "in_HSE06": {"coupling_eV_per_u½Å": 0.041, "coupling_taken_at": "Ni_Y(-1)", "Sommerfeld_factor_at_300_K": 40.0}}, "agreement_between_methods": {"the_level_lies": {"in the gap's upper half": "HSE06, DD-r²SCAN, HISS and r²SCAN"}, "the_lower_barrier_on_the_curves_is": {"the electron's": "HSE06, DD-r²SCAN, HISS and r²SCAN"}, "the_electron's_capture_is": {"not inverted": "HSE06, DD-r²SCAN, HISS and r²SCAN"}, "the_hole's_capture_is": {"inverted": "HSE06, DD-r²SCAN, HISS and r²SCAN"}, "range_of_λ_among_the_hybrids_as_percent_of_its_mean": 14}, "atoms_in_HSE06": {"orbital_that_takes_the_carrier": "By Löwdin's projections at x = 0.43 and one k-point, which can make like atoms differ, it has 88% on Ni1 (mostly d), and 0% on the half of the atoms that is furthest from the defect.", "bonds_and_near_distances_that_change_most_Å_from_-1_to_-2": ["O4–Ni1 2.339 → 2.965", "O2–Ni1 2.100 → 2.007", "O1–Ni1 2.096 → 2.010", "Y1–O1 2.299 → 2.230", "O7–Y3 2.319 → 2.262", "Y2–O3 2.286 → 2.230"], "columns": "atom | place at x = 0, in Å from the defect's middle | move to x = 1, in Å | moments at x = 0 and 1, in μB | Bader charges likewise", "nearest_atoms": ["Ni1 | 0.00 0.00 0.00 | 0.49 -0.44 -0.35 | 1.76 1.02 | 1.32 0.66", "O1 | 1.47 -0.87 1.22 | 0.07 -0.03 0.08 | 0.04 0.01 | -1.44 -1.43", "O2 | -0.86 -1.23 -1.47 | -0.07 -0.01 -0.05 | 0.04 0.01 | -1.45 -1.44", "O3 | 1.46 1.13 -1.00 | 0.07 0.05 -0.05 | 0.04 0.02 | -1.44 -1.44", "O4 | -1.36 -1.31 1.37 | -0.15 -0.21 0.17 | 0.04 0.01 | -1.46 -1.47", "O5 | -1.38 1.63 -1.13 | -0.17 0.24 -0.17 | 0.03 0.00 | -1.46 -1.47", "O6 | -1.00 1.63 1.88 | -0.13 0.08 0.12 | 0.01 0.00 | -1.46 -1.45", "Y1 | 2.85 0.17 2.74 | 0.01 -0.01 0.02 | 0.00 0.00 | 2.24 2.24", "Y2 | 2.85 2.77 -0.21 | 0.01 0.00 0.00 | 0.00 0.00 | 2.23 2.23", "O7 | -3.45 3.97 -1.14 | -0.06 0.06 0.02 | 0.00 0.00 | -1.49 -1.49", "Y3 | -4.71 5.45 0.13 | -0.01 0.01 0.00 | 0.00 0.00 | 2.23 2.23"]}, "curves_in_HSE06": {"columns": "x | Q in u½Å | the cell's energy in eV above its own minimum, of Ni_Y(-1) | of Ni_Y(-2). Brackets mark a point that the curve leaves out, as one charge's electrons are changing their state there or before it, and a dash one that wasn't obtained.", "points": ["-0.98 | -6.13 | 2.676 | –", "-0.79 | -4.95 | 1.473 | –", "-0.58 | -3.64 | 0.669 | –", "-0.33 | -2.05 | 0.178 | (1.921)", "0.00 | 0.00 | 0.000 | 1.384", "0.14 | 0.89 | 0.027 | 1.085", "0.29 | 1.78 | 0.104 | 0.807", "0.43 | 2.68 | 0.227 | 0.553", "0.57 | 3.57 | 0.397 | 0.333", "0.71 | 4.46 | 0.619 | 0.157", "0.86 | 5.35 | 0.901 | 0.042", "1.00 | 6.24 | 1.254 | 0.000", "1.27 | 7.90 | 2.133 | 0.164", "1.50 | 9.38 | (3.001) | 0.615", "1.75 | 10.91 | – | 1.397", "2.02 | 12.58 | – | 2.566"]}, "host_crystal": {"primitive_cell_Å": ["5.3045 5.3045 5.3045", "5.3045 -5.3045 -5.3045", "-5.3045 5.3045 -5.3045"], "supercell_matrix": [[-1, 1, 0], [0, -1, 1], [1, 2, 1]], "nearest_image_Å": 15, "means_over_directions_in_r²SCAN": {"optical_permittivity": 3.75, "static_permittivity": 12.8, "mean_longitudinal_optical_phonon_meV": 74}, "masses_of_one_band_and_valley_in_HSE06": {"electron": {"density_of_states": 0.52, "harmonic_mean": 0.52}, "hole": {"density_of_states": 2.9, "harmonic_mean": 2.5}}}, "notes_on_the_results": {"notes_with_values_in_HSE06_unless_they_name_another_method": ["This Ni_Y(-1) lies 0.21 eV above the lowest that was found at that charge, which lies on site 1 of Y's 2 kinds (6 O at a mean 2.28 Å in the crystal). The level between the two charges' lowest states, which needs a change of site, is at 4.63 eV from the valence band's edge.", "In HSE06, DD-r²SCAN, HISS and r²SCAN an atom moves by over 0.6 Å, so one straight vibration describes the change only roughly.", "In DD-r²SCAN a second electron changes its orbital between the two states, so a real capture probably passes through an excited state."]}, "run_times": ["HSE06 relaxation and search for lower electronic states in our DFT code, 4 runs (160 atoms): 36 to 105 s each on one H100.", "HSE06 in our DFT code: both charges' relaxations, the points of both curves, and the searches for lower electronic states (160 atoms): 489 s on one H100.", "HSE06 relaxation of the perfect supercell, and band edges in the primitive cell, in our DFT code (160 atoms): 20 s on one H200.", "HSE06 electron–phonon couplings with the band edges in our DFT code (160 atoms): 445 s on one H100.", "DD-r²SCAN in our DFT code: both charges' relaxations, the points of both curves, and the searches for lower electronic states (160 atoms): 730 s on one H100.", "DD-r²SCAN relaxation of the perfect supercell, and band edges in the primitive cell, in our DFT code (160 atoms): 20 s on one H200.", "HISS in our DFT code: both charges' relaxations, the points of both curves, and the searches for lower electronic states (160 atoms): 672 s on one H100.", "HISS relaxation of the perfect supercell, and band edges in the primitive cell, in our DFT code (160 atoms): 37 s on one H200.", "r²SCAN in our DFT code: both charges' relaxations, the points of both curves, and the searches for lower electronic states (160 atoms): 2,389 s on 32 vCPUs (AMD EPYC 9755).", "r²SCAN relaxation of the perfect supercell, and band edges in the primitive cell, in our DFT code (160 atoms): 18 s on 32 vCPUs (AMD EPYC)."]}